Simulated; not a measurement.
{"formula": "MgHf4Co5", "space_group": "P4/mmm", "property": "Bader charges", "method": {"name": "r²SCAN, with Bader's analysis of the density", "program": "our DFT code", "known_error": "In our tests on over 100 crystals, our DFT code's and VASP's mean charges of an element differed by 0.01 e in the median, and by about 0.3 e at most, in perchlorates, where our DFT code's match a calculation with all the electrons."}, "notes": ["Sites are numbered by element in the order of the structure's list, and are given only where an element's atoms differ by 0.05 e or more.", "A Bader charge is not an oxidation state: in a salt it's usually smaller, and in an alloy it also counts how the atoms share the space.", "Our own script averages the atoms' charges, and gives any maximum of the density on a bond between two like atoms of a non-metal or metalloid to those atoms.", "Electrons between the atoms, as in an electride, count as an atom's unless the density has a maximum there.", "The values leave out spin–orbit coupling.", "The remaining notes are on the crystal's structure and ground state.", "r²SCAN puts the magnetic metals Cr, Fe and Co too low in energy beside many of their compounds, so one that has been made can seem unstable, most of all where that element is among its competing phases.", "r²SCAN can give a metal moments that are too large, or that the real one lacks, and can choose the wrong order."], "caution": "The crystal's structure or ground state is in some doubt; see the notes after the results.", "structure": {"cell": {"a": 3.164, "c": 15.585}, "sites": [["Mg", "1a", 0, 0, 0], ["Hf", "2g", 0, 0, 0.1938], ["Hf", "2g", 0, 0, 0.3979], ["Co", "1d", 0.5, 0.5, 0.5], ["Co", "2h", 0.5, 0.5, 0.1037], ["Co", "2h", 0.5, 0.5, 0.298]], "relaxed_in": "r²SCAN", "starting_structure": "a calculated one from the Alexandria database"}, "values": {"mean_charges_e": {"Mg": 1.55, "Hf": 1.37, "Co": -1.41}, "charges_of_unlike_sites_e": {"Co1": -1.35, "Co2": -1.53, "Co3": -1.32}, "mean_basin_volumes_Å3": {"Mg": 5.8, "Hf": 14.0, "Co": 18.9}}, "ground_state": {"method": "r²SCAN", "program": "our DFT code", "energy_above_hull_meV_per_atom": 28, "magnetic_order": "antiferromagnetic", "kind_of_order_is_decided_in_this_method": false}, "notes_on_the_results": {"notes": ["The remaining notes are on the crystal's structure and ground state.", "The magnetic order is undecided, since the lowest states are too close to rank with confidence."]}, "run_times": {"this_property": ["Our DFT code, r²SCAN single point with Bader charges (20 atoms, 288 k-points, spin-polarised): 57 s on 16 vCPUs (AMD EPYC)."]}}